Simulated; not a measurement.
{"formula": "CsSCN", "space_group": "Pnma", "property": "sound speeds, the Debye temperature, and rough estimates of the thermal conductivity", "method": {"name": "Christoffel's equation for sound, starting from the crystal as relaxed in MS2", "program": "VASP 6.6.1", "run_in": "MS2", "by_quantity": ["Debye temperature, longitudinal speed of sound, transverse speed of sound: MS2, from the elastic constants"], "in_general": "The elastic constants, from strained cells in the ground state's own method, give the speeds and the Debye temperature. Cahill's model gives the conductivity of a glass, and Slack's formula a rough one for the crystal, with no scattering calculated and the anharmonicity guessed from Poisson's ratio. In our test on 51 measured crystals, with r²SCAN's elastic constants, Slack's was typically off by a factor of 2.6, either way. The ground state's own program gives the stresses. Our own scripts fit the elastic constants to them, and apply the published formulas."}, "caution": "Some of these results are doubtful; see the notes after them.", "structure": {"cell": {"a": 8.114, "b": 6.352, "c": 8.38}, "sites": [["Cs", "4c", 0.1768, 0.25, 0.107], ["C", "4c", 0.1752, 0.25, 0.5604], ["N", "4c", 0.2883, 0.25, 0.4725], ["S", "4c", 0.0209, 0.25, 0.6867]], "relaxed_in": "MS2", "starting_structure": "a calculated one from the Materials Project"}, "values": {"longitudinal_sound_speed_of_a_polycrystal_in_km/s": 2.46, "shear_sound_speed_of_a_polycrystal_in_km/s": 1.2, "Debye_mean_of_the_sound_speeds_in_km/s": 1.29, "highest_sound_speed_in_any_direction_in_km/s": 3.0, "lowest_sound_speed_in_any_direction_in_km/s": 0.71, "acoustic_impedance_of_a_polycrystal_in_MRayl": 7.2, "Debye_temperature_from_the_elastic_constants_in_K": 128, "least_lattice_thermal_conductivity_at_300_K_by_Cahill's_model_in_W/(m_K)": 0.29, "lattice_thermal_conductivity_at_300_K_by_Slack's_formula_in_W/(m_K)": 0.1}, "notes_on_the_results": {"notes": ["Sound, from the elastic constants by VASP's MS2: in a polycrystal 2.46 km/s lengthwise and 1.20 in shear, from a bulk modulus of 12.1 GPa, a shear modulus of 4.2 GPa and a density of 2.94 g/cm³. Its acoustic impedance is 7.2 MRayl.", "The three waves' speeds in km/s are 2.52, 1.65 and 0.95 along a; 2.60, 0.95 and 0.71 along b; 2.95, 1.65 and 0.71 along c. Over all directions they range from 0.71 to 3.00.", "Debye temperature: 128 K, from a mean speed of 1.29 km/s, which is over the single crystal's directions and weights the slowest waves most.", "Cahill's model gives 0.29 W/(m K) at 300 K for the conductivity that its lattice would have as a glass, which is roughly the least that it could have.", "Slack's formula gives 0.11 W/(m K) at 300 K, for 16 atoms in the primitive cell and a Grüneisen parameter of 2.09, which is only guessed from Poisson's ratio, 0.34. No scattering of phonons was calculated. That is under the value for a glass, so one of the two estimates has failed here."]}, "run_times": {"this_calculation": ["The learned potential PET-OMat, finite-difference Hessian to precondition DFT's relaxation, 7 runs (16 atoms): 8 to 11 s each on 4 vCPUs, summing to 71 s.", "VASP, MS2 relaxation in a fixed cell for the elastic constants, 7 runs (16 atoms, 54 k-points): from 5.9 min (3 steps) to 15 min (7 steps) on 16 vCPUs, summing to 68 min.", "Together these used 18 vCPU-hours."]}}